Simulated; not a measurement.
{"formula": "Mg4ScNb3N8", "space_group": "R-3m", "property": "orbital make-up of the electronic states", "method": {"name": "r²SCAN, with Löwdin's projections of the states", "program": "our DFT code", "known_error": "In our tests on 61 crystals, our DFT code and VASP agreed within 0.05 eV on a centre and 1 point on a share nine times in ten, but another choice of orbitals often changes a share by 10 to 60% of itself, and typically moves a centre by 0.1 eV, or by 0.3 for an early metal's d and 0.7 for a metal's p."}, "notes": ["Our DFT code projects the states on free atoms' orbitals, made orthogonal by Löwdin's method, and our own script averages over energy, so counts and shares are approximate.", "A shell's centre is the mean energy of the middle 80% of its filled states, over all its element's atoms, and its marks are the means around their 10% and 90% points. Its count includes its share of the bonds, so a formally empty shell has one too.", "What a shell has below the lowest energy that is counted, as in the 2s bands of N, O and F, is left out, so its count can be short.", "Energies are from the Fermi level, and states are counted down to −12 eV. A shell may have gaps between its marks, so its centre is a mean and needn't be a level. Weight in a distant band can pull a mark far out, and the centre too.", "Densities of states are of both spins, and are converged to about 5%, except beside narrow peaks and in dips. Those at the Fermi level are averaged over about 0.1 eV, so beside a steep edge they take in its tail.", "The rest of the states lies in shells that aren't named, such as most elements' outer s, or in no orbital, as between the atoms. Most metals' empty p shells aren't projected on, so their neighbours' counts and shares take in part of that weight.", "The d shell of Sc is wide enough to take in part of the neighbours' states, so its weight in the filled states and at the Fermi level can be too high."], "structure": {"cell": {"a": 6.178, "c": 15.298}, "sites": [["Mg", "3a", 0, 0, 0], ["Mg", "9e", 0.5, 0, 0], ["Sc", "3b", 0, 0, 0.5], ["Nb", "9d", 0.5, 0, 0.5], ["N", "6c", 0, 0, 0.2476], ["N", "18h", 0.1629, 0.8371, 0.0871]], "relaxed_in": "r²SCAN", "starting_structure": "a calculated one from the Alexandria database"}, "values": {"filled_shells": {"Sc 3d": {"electrons_per_atom": 1.5, "centre_eV": -4.35, "lower_mark_eV": -6.5, "upper_mark_eV": -2.4}, "Nb 4d": {"electrons_per_atom": 3.1, "centre_eV": -4.88, "lower_mark_eV": -6.9, "upper_mark_eV": -1.0}, "N 2p": {"electrons_per_atom": 4.4, "centre_eV": -4.36, "lower_mark_eV": -6.5, "upper_mark_eV": -2.6}}, "states_at_the_fermi_level_per_eV_per_atom": 0.23, "mean_states_per_eV_per_atom_in_ranges_from_the_fermi_level": {"−1.5 to 0 eV": 0.083, "−0.3 to 0 eV": 0.2, "0 to 0.3 eV": 0.23, "0 to 1.5 eV": 0.35}, "shares_at_the_fermi_level_percent": {"Nb 4d": 62, "N 2p": 28, "Sc 3d": 3, "the rest": 7}, "states_at_the_fermi_level_per_eV_per_atom_of_its_element": {"Sc 3d": 0.099, "Nb 4d": 0.76, "N 2p": 0.13}}, "ground_state": {"method": "r²SCAN", "program": "our DFT code", "energy_above_hull_meV_per_atom": 57, "magnetic_order": "none"}, "notes_on_the_results": {"notes": ["Within 1.5 eV of the Fermi level the density of states, per eV and atom and averaged over about 0.1 eV, is highest (0.59) at +0.95 eV. Unaveraged, it is under 0.002, as in a gap or a very light band, from about −1.68 to −1.08 eV.", "The remaining notes are on the crystal's structure and ground state.", "The ground state's Fermi level lies about 1.1 eV above a gap of about 0.5 eV, with 2 electrons between them for every 16 atoms."]}, "run_times": {"this_property": ["Our DFT code, r²SCAN single point with density of states (16 atoms, 7×7×7 k-mesh, 13×13×13 k-mesh for the density of states): 25 s on 16 vCPUs (AMD EPYC)."]}}